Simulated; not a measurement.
{"formula": "MoPt", "space_group": "Pmma", "property": "formation and cohesive energy", "units": {"formation energy": "eV per atom", "cohesive energy": "eV per atom"}, "notes": ["These energies are for 0 K, without zero-point motion, and without spin–orbit coupling unless their method names it.", "The starting structure is a calculated one from the Materials Project, with 4 atoms in the primitive cell.", "A method without structure_from relaxed the crystal itself. Its time sums all of its runs on this crystal, with any search of magnetic orders. A method with structure_from starts from that ground state, whose runs its time leaves out, and so does one with relaxed_again_from, which then relaxes the crystal by its own method. Runs on elements and free atoms, which many crystals share, are mostly left out too. Machines differ, so like runs' times can differ severalfold. K-points are counted before symmetry."], "calculated": {"learned potentials": [{"method": "MACE-MPA-0 (a learned potential that was trained on PBE), at its own relaxed structure and not DFT's", "program": "UPET 0.3.1; MACE 0.3.16; ASE 3.30", "values": {"formation energy": -0.333}, "vCPU_hours": 0.21, "longest_run": "The learned potentials MACE-MPA-0, PET-MAD, PET-OMat and PET-OMATPES, relaxation in each (1 atom): 28 s on 4 vCPUs (AMD EPYC)", "time_is_shared_with": ["PET-MAD", "PET-OMATPES", "PET-OMat"]}, {"method": "PET-MAD (a learned potential that was trained on r²SCAN), at its own relaxed structure and not DFT's", "program": "UPET 0.3.1; MACE 0.3.16; ASE 3.30", "values": {"formation energy": -0.342}, "vCPU_hours": 0.21, "longest_run": "The learned potentials MACE-MPA-0, PET-MAD, PET-OMat and PET-OMATPES, relaxation in each (1 atom): 28 s on 4 vCPUs (AMD EPYC)", "time_is_shared_with": ["PET-OMATPES", "PET-OMat", "MACE-MPA-0"]}, {"method": "PET-OMat (a learned potential that was trained on PBE), at its own relaxed structure and not DFT's", "program": "UPET 0.3.1; MACE 0.3.16; ASE 3.30", "values": {"formation energy": -0.34}, "vCPU_hours": 0.21, "longest_run": "The learned potentials MACE-MPA-0, PET-MAD, PET-OMat and PET-OMATPES, relaxation in each (1 atom): 28 s on 4 vCPUs (AMD EPYC)", "time_is_shared_with": ["PET-MAD", "PET-OMATPES", "MACE-MPA-0"]}, {"method": "PET-OMATPES (a learned potential that was trained on r²SCAN), at its own relaxed structure and not DFT's", "program": "UPET 0.3.1; MACE 0.3.16; ASE 3.30", "values": {"formation energy": -0.34}, "vCPU_hours": 0.21, "longest_run": "The learned potentials MACE-MPA-0, PET-MAD, PET-OMat and PET-OMATPES, relaxation in each (1 atom): 28 s on 4 vCPUs (AMD EPYC)", "time_is_shared_with": ["PET-MAD", "PET-OMat", "MACE-MPA-0"]}], "the local density approximation": [{"method": "LDA", "program": "our DFT code", "notes": ["Its PAW files were made for PBE, and in tests two programs' LDA formation energies typically differed by 0.01 eV per atom, and by 0.02 in oxides."], "values": {"formation energy": -0.376}, "vCPU_hours": 0.16, "longest_run": "Our DFT code, LDA relaxation (4 atoms, 3,520 k-points, 6 steps): 13 s on 16 vCPUs (AMD EPYC)"}], "GGAs": [{"method": "AM05", "program": "VASP 6.6.1", "values": {"formation energy": -0.355}}, {"method": "BLYP", "program": "our DFT code", "values": {"formation energy": -0.313}, "vCPU_hours": 0.17, "longest_run": "Our DFT code, BLYP relaxation (4 atoms, 3,240 k-points, 5 steps): 11 s on 16 vCPUs (AMD EPYC)"}, {"method": "PBE", "program": "VASP 6.6.1", "values": {"formation energy": -0.329}}, {"method": "PBE", "program": "our DFT code", "values": {"formation energy": -0.331}, "vCPU_hours": 0.17, "longest_run": "Our DFT code, PBE relaxation (4 atoms, 3,400 k-points, 4 steps): 11 s on 16 vCPUs (Intel Xeon)"}, {"method": "PBEsol", "program": "our DFT code", "values": {"formation energy": -0.359}, "vCPU_hours": 0.19, "longest_run": "Our DFT code, PBEsol single point (8 atoms, 264 k-points, spin-polarised, light settings): 14 s on 4 vCPUs (AMD EPYC)"}, {"method": "PBEsol", "program": "VASP 6.6.1", "values": {"formation energy": -0.357}}, {"method": "revPBE", "program": "our DFT code", "values": {"formation energy": -0.322}, "vCPU_hours": 0.16, "longest_run": "Our DFT code, revPBE relaxation (4 atoms, 3,366 k-points, 4 steps): 9 s on 16 vCPUs (AMD EPYC)"}, {"method": "RPBE", "program": "our DFT code", "values": {"formation energy": -0.319}, "vCPU_hours": 0.18, "longest_run": "Our DFT code, RPBE relaxation (4 atoms, 3,366 k-points, 5 steps): 11 s on 16 vCPUs (Intel Xeon)"}], "GGAs with dispersion forces": [{"method": "BEEF-vdW", "program": "VASP 6.6.1", "values": {"formation energy": -0.287}, "notes_on_the_results": {"notes": ["Its formation energy is from bcc Mo (space group Im-3m) and fcc Pt (space group Fm-3m, ferromagnetic in BEEF-vdW, unlike the real metal)."]}}, {"method": "optB86b-vdW", "program": "VASP 6.6.1", "values": {"formation energy": -0.344}}, {"method": "optB88-vdW", "program": "VASP 6.6.1", "values": {"formation energy": -0.337}}, {"method": "PBE+D3", "program": "our DFT code", "values": {"formation energy": -0.348}, "vCPU_hours": 0.16, "longest_run": "Our DFT code, PBE+D3 relaxation (4 atoms, 3,520 k-points, 6 steps): 10 s on 16 vCPUs (AMD EPYC)"}, {"method": "rev-vdW-DF2", "program": "VASP 6.6.1", "values": {"formation energy": -0.344}}, {"method": "revPBE+D3", "program": "our DFT code", "values": {"formation energy": -0.355}, "vCPU_hours": 0.16, "longest_run": "Our DFT code, revPBE+D3 relaxation (4 atoms, 3,520 k-points, 5 steps): 9 s on 16 vCPUs (AMD EPYC)"}, {"method": "rVV10", "program": "VASP 6.6.1", "values": {"formation energy": -0.296}}, {"method": "vdW-DF-cx", "program": "VASP 6.6.1", "values": {"formation energy": -0.354}}, {"method": "vdW-DF2", "program": "VASP 6.6.1", "values": {"formation energy": -0.266}}, {"method": "vdW-DF3-opt2", "program": "VASP 6.6.1", "values": {"formation energy": -0.346}}, {"method": "BEEF-vdW, with its ensemble's spread", "program": "VASP 6.6.1", "relaxed_again_from": "r²SCAN", "uncertainty_of_the_calculation": {"formation energy": 0.11}, "values": {"formation energy": -0.287}}], "meta-GGAs": [{"method": "LAK", "program": "VASP 6.6.1", "values": {"formation energy": -0.313}, "notes_on_the_results": {"notes": ["Its formation energy is from bcc Mo (space group Im-3m) and fcc Pt (space group Fm-3m, ferromagnetic in LAK, unlike the real metal)."]}}, {"method": "MS2", "program": "VASP 6.6.1", "values": {"formation energy": -0.378}}, {"method": "OFR2", "program": "VASP 6.6.1", "notes": ["In our tests this functional took one or more elements, which it isn't run on, to energies that seem too low by over 0.1 eV per atom. A compound could do the same."], "values": {"formation energy": -0.354}}, {"method": "revTPSS", "program": "VASP 6.6.1", "notes": ["In our tests this functional took one or more elements, which it isn't run on, to energies that seem too low by over 0.1 eV per atom. A compound could do the same."], "values": {"formation energy": -0.344}}, {"method": "r²SCAN", "program": "our DFT code", "values": {"formation energy": -0.348, "cohesive energy": 6.0}, "vCPU_hours": 0.27, "longest_run": "Our DFT code, r²SCAN relaxation (4 atoms, 3,520 k-points, 6 steps): 38 s on 4 vCPUs (Intel Xeon 6975P-C)"}, {"method": "r²SCAN", "program": "VASP 6.6.1", "values": {"formation energy": -0.349, "cohesive energy": 5.98}}, {"method": "r²SCAN", "program": "ABINIT 10.8.3", "values": {"formation energy": -0.346}}, {"method": "r²SCAN+D3", "program": "our DFT code", "values": {"formation energy": -0.357}, "vCPU_hours": 0.18, "longest_run": "Our DFT code, r²SCAN+D3 single point (8 atoms, 256 k-points, spin-polarised, light settings): 15 s on 4 vCPUs (AMD EPYC)"}, {"method": "r²SCAN+D4", "program": "our DFT code", "values": {"formation energy": -0.357}, "vCPU_hours": 0.2, "longest_run": "Our DFT code, r²SCAN+D4 single point (8 atoms, 256 k-points, spin-polarised, light settings): 19 s on 4 vCPUs (AMD EPYC)"}, {"method": "r²SCAN+rVV10", "program": "our DFT code", "values": {"formation energy": -0.354, "cohesive energy": 6.42}, "vCPU_hours": 0.22, "longest_run": "Our DFT code, r²SCAN+rVV10 relaxation (4 atoms, 3,520 k-points, 5 steps): 13 s on 16 vCPUs (Intel Xeon)"}, {"method": "r²SCAN-L", "program": "VASP 6.6.1", "notes": ["In our tests this functional took one or more elements, which it isn't run on, to energies that seem too low by over 0.1 eV per atom. A compound could do the same."], "values": {"formation energy": -0.305}}, {"method": "SCAN", "program": "VASP 6.6.1", "values": {"formation energy": -0.462}, "notes_on_the_results": {"notes": ["Its formation energy is from bcc Mo (space group Im-3m) and fcc Pt (space group Fm-3m, ferromagnetic in SCAN, unlike the real metal)."]}}, {"method": "r²SCAN+rVV10, corrected for spin–orbit coupling", "program": "our DFT code", "structure_from": "r²SCAN+rVV10", "spin_orbit_shift_from": {"formation energy": "r²SCAN+rVV10+SOC in our DFT code", "cohesive energy": "r²SCAN+rVV10+SOC in our DFT code"}, "values": {"formation energy": -0.35}, "vCPU_hours": 0.12, "longest_run": "Our DFT code, r²SCAN+rVV10+SOC single point with density of states (4 atoms, 2,592 k-points): 26 s on 16 vCPUs (AMD EPYC)"}, {"method": "r²SCAN, corrected for spin–orbit coupling", "program": "our DFT code", "structure_from": "r²SCAN", "spin_orbit_shift_from": {"formation energy": "r²SCAN+SOC in our DFT code", "cohesive energy": "r²SCAN+SOC in our DFT code"}, "values": {"formation energy": -0.343}, "H100_GPU_hours": 0.00089, "longest_run": "Our DFT code, r²SCAN+SOC single point with density of states (4 atoms, 2,592 k-points): 3 s on one H100 GPU"}], "hybrid functionals": [{"method": "B3LYP", "program": "our DFT code", "values": {"formation energy": -0.334}, "vCPU_hours": 3.4, "longest_run": "Our DFT code, B3LYP relaxation (4 atoms, 432 k-points, 6 steps): 4.9 min on 16 vCPUs (Intel Xeon)", "notes_on_the_results": {"notes": ["Its formation energy is from bcc Mo (space group Im-3m) and fcc Pt (space group Fm-3m, ferromagnetic in the lowest state that our search found in B3LYP, unlike the real metal)."]}}, {"method": "HSE06", "program": "our DFT code", "values": {"formation energy": -0.353}, "vCPU_hours": 2.5, "longest_run": "Our DFT code, HSE06 single point (4 atoms, 432 k-points, spin-polarised): 4.4 min on 16 vCPUs (AMD EPYC)", "notes_on_the_results": {"notes": ["Its formation energy is from bcc Mo (space group Im-3m) and fcc Pt (space group Fm-3m, ferromagnetic in the lowest state that our search found in HSE06, unlike the real metal; the moments lower it by about 40 meV per atom)."]}}, {"method": "HSE06", "program": "VASP 6.6.1", "values": {"formation energy": -0.363}, "notes_on_the_results": {"notes": ["Its formation energy is from bcc Mo (space group Im-3m) and fcc Pt (space group Fm-3m, ferromagnetic in the lowest state that our search found in HSE06, unlike the real metal; the moments lower it by about 40 meV per atom)."]}}, {"method": "HSE06+D3", "program": "our DFT code", "values": {"formation energy": -0.383}, "vCPU_hours": 2.1, "longest_run": "Our DFT code, HSE06+D3 relaxation (4 atoms, 432 k-points, 6 steps): 3.6 min on 16 vCPUs (AMD EPYC)", "notes_on_the_results": {"notes": ["Its formation energy is from bcc Mo (space group Im-3m) and fcc Pt (space group Fm-3m, ferromagnetic in the lowest state that our search found in HSE06+D3, unlike the real metal; the moments lower it by about 40 meV per atom)."]}}, {"method": "HSEsol", "program": "our DFT code", "values": {"formation energy": -0.375}, "vCPU_hours": 3.4, "longest_run": "Our DFT code, HSEsol relaxation (4 atoms, 432 k-points, 6 steps): 7.2 min on 16 vCPUs (AMD EPYC)", "notes_on_the_results": {"notes": ["Its formation energy is from bcc Mo (space group Im-3m) and fcc Pt (space group Fm-3m, ferromagnetic in the lowest state that our search found in HSEsol, unlike the real metal)."]}}, {"method": "PBE0", "program": "our DFT code", "values": {"formation energy": -0.358}, "vCPU_hours": 4.1, "longest_run": "Our DFT code, PBE0 relaxation (4 atoms, 432 k-points, 5 steps): 8.9 min on 16 vCPUs (AMD EPYC)", "notes_on_the_results": {"notes": ["Its formation energy is from bcc Mo (space group Im-3m) and fcc Pt (space group Fm-3m, ferromagnetic in the lowest state that our search found in PBE0, unlike the real metal)."]}}, {"method": "r²SCAN0", "program": "our DFT code", "values": {"formation energy": -0.368}, "vCPU_hours": 3.3, "longest_run": "Our DFT code, r²SCAN0 relaxation (4 atoms, 432 k-points, 5 steps): 4.5 min on 16 vCPUs (Intel Xeon)", "notes_on_the_results": {"notes": ["Its formation energy is from bcc Mo (space group Im-3m) and fcc Pt (space group Fm-3m, ferromagnetic in the lowest state that our search found in r²SCAN0, unlike the real metal)."]}}, {"method": "r²SCANh", "program": "our DFT code", "values": {"formation energy": -0.36}, "vCPU_hours": 2.7, "longest_run": "Our DFT code, r²SCANh relaxation (4 atoms, 432 k-points, 5 steps): 3.8 min on 16 vCPUs (Intel Xeon)", "notes_on_the_results": {"notes": ["Its formation energy is from bcc Mo (space group Im-3m) and fcc Pt (space group Fm-3m, ferromagnetic in the lowest state that our search found in r²SCANh, unlike the real metal)."]}}, {"method": "HSE06, corrected for spin–orbit coupling", "program": "our DFT code", "structure_from": "HSE06", "spin_orbit_shift_from": {"formation energy": "r²SCAN+SOC in our DFT code"}, "values": {"formation energy": -0.349}, "vCPU_hours": 0.062, "longest_run": "Our DFT code, r²SCAN+SOC single point with density of states (4 atoms, 2,808 k-points): 14 s on 16 vCPUs (AMD EPYC)", "notes_on_the_results": {"notes": ["Its formation energy is from bcc Mo (space group Im-3m) and fcc Pt (space group Fm-3m, ferromagnetic in the lowest state that our search found in HSE06, unlike the real metal; the moments lower it by about 40 meV per atom)."]}}], "the RPA": [{"method": "RPA", "program": "VASP 6.6.1", "structure_from": "r²SCAN", "uncertainty_of_the_calculation": {"formation energy": 0.03, "cohesive energy": 0.15}, "notes": ["The RPA's orbitals, r²SCAN's and not PBEsol's, were chosen here partly because they matched measured energies and volumes slightly better, in tests that may have included this crystal."], "values": {"formation energy": -0.39, "cohesive energy": 6.35}}]}, "without_a_value": [{"methods": ["PBE+U in our DFT code"], "why": "Our set-up doesn't run it: PBE+U's Hubbard U and elements' energies were fitted to oxides, and don't hold in an alloy."}, {"methods": ["AFQMC on cohesion, on r²SCAN in our DFT code"], "why": "Our set-up doesn't run it: As it's set up here, AFQMC walks closed shells at one k-point, so it takes only an insulator without moments, and this crystal isn't one."}, {"methods": ["diffusion Monte Carlo on cohesion, on r²SCAN in our DFT code"], "why": "Our set-up doesn't run it: As it's set up here, diffusion Monte Carlo takes only an insulator without moments, and this crystal isn't one."}]}